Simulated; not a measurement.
{"formula": "Sc4Pd2Ga", "space_group": "R-3m", "property": "optical response and colour of a metal", "method": {"name": "r²SCAN", "program": "dft", "known_error": "In our tests on 21 metals, its reflectance near 633 nm missed the measured one by 4 percentage points in the median, but by 19 to 28 in copper, TiN and AuAl₂, and in an earlier test by 38 in VN."}, "notes": ["The spectrum is that of independent particles, without local fields or spin–orbit coupling. The free electrons' damping isn't calculated, but taken as 0.1 eV. The transitions between bands are smeared by 0.1 eV, and their lifetimes, which would smooth peaks and dips, are left out.", "A reflectance is a flat surface's at normal incidence, and the colour is that of its mirror reflection in daylight. They and ε are means over polarisations. The film is free-standing and has that mean ε, and the sunlight is AM1.5G. The sphere is far smaller than the wavelength, and a value for a range is a mean over photon energy.", "The lowest plasmon is taken as the first energy at which ε₁ rises through zero with an ε₂ under 2, or under 5 if that zero is sharp. The strongest peak of energy loss can lie far higher. Over 8 eV ε₁ often grazes zero, so the plasmon can be many eV wide, and another zero could have counted. Its energy hasn't been tested against measurement."], "values": {"unscreened_plasma_energy_of_free_electrons_eV": 3.0, "least_unscreened_plasma_energy_over_polarisations_eV": 2.63, "polarisation_of_plasmon_and_onset": "across c", "lowest_plasmon_eV": 12.85, "interband_onset_eV": null, "reflectance_percent": {"450 nm": 40, "550 nm": 43, "633 nm": 50, "650 nm": 51}, "permittivity_at_633_nm": {"ε1": -2.5, "ε2": 12}, "interband_ε2": {"0.5 eV": 74, "0.75 eV": 46, "1 eV": 28, "1.25 eV": 26, "1.5 eV": 18, "2 eV": 12, "3 eV": 8.2, "5 eV": 9.2}, "plasmonic_quality_−ε1/ε2_at_633_nm": 0.21, "colour_CIELAB": {"L*": 72, "a*": 4, "b*": 5, "C*": 7}, "sunlight_absorbed_by_an_opaque_piece_percent": 46, "daylight_through_a_10_nm_film_percent": 39, "width_of_hyperbolic_range_eV": 0.0, "absorption_of_a_small_sphere_in_water_um2_per_um3": {"400 to 700 nm": 22, "700 to 1350 nm": 7.0}, "mean_interband_ε2_from_800_to_2500_nm": 35}, "structure": {"cell": {"a": 4.641, "c": 22.398}, "sites": [["Sc", "6c", 0, 0, 0.129], ["Sc", "6c", 0, 0, 0.3823], ["Pd", "6c", 0, 0, 0.2546], ["Ga", "3a", 0, 0, 0]], "relaxed_in": "r²SCAN", "starting_structure": "a calculated one from the Alexandria database"}, "ground_state": {"method": "r²SCAN", "program": "dft", "energy_above_hull_meV_per_atom": 102, "magnetic_order": "none"}, "notes_on_the_results": {"notes": ["The free electrons' plasma energy is 3.00 eV (3.2 across c and 2.6 along c). The plasmon is given for light polarised across c, where the crystal conducts best. That polarisation's ε₁ first rises through zero at 2.29 eV, but with an ε₂ of 9.7 that is too damped to count as a plasmon. The lowest zero that is sharp, or has little loss, is the plasmon at 12.85 eV.", "Up to 8 eV, the mean ε₂ of the transitions between bands has local peaks of 11 at 4.0 eV and 11 at 5.5 eV. For light polarised across c, the ε₂ of the transitions between bands is already over 1 at 0.3 eV, the lowest energy that is looked at, so no onset is given. A clear window, in which it stays under 1 just above the plasmon, is looked for only where the plasmon lies under 5 eV.", "At 633 nm, depending on the polarisation, it reflects 52% across c and 48% along c, a contrast of 4 points.", "The absorption of a small sphere of it in water has no strong, clear peak between 0.5 and 5 eV, but rises to 47 μm² per μm³ by 5 eV. The sphere's plasmon needs ε₁ near −3.5 and a small ε₂.", "From 0.3 eV, the lowest energy that is looked at, to 0.51 eV, ε₁ is negative for one polarisation and positive for another, and that is the widest of several such stretches. But to count as hyperbolic it has to be larger in size than ε₂ in both, and no such range is 0.05 eV wide. Within that stretch it comes nearest at 0.36 eV, where ε is −32 + 115i across c and 17 + 89i along c."]}, "run_times": {"this_property": ["r²SCAN single point with independent-particle optics (7 atoms, 500 k-points, 118 bands, k·p interpolation between the k-points): 46 s on 4 vCPUs (AMD EPYC)."]}}